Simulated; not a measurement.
{"formula": "Mn6GeSi", "space_group": "P4/mmm", "property": "optical response and colour of a metal", "method": {"name": "r²SCAN", "program": "dft", "known_error": "In our tests on 21 metals, its reflectance near 633 nm missed the measured one by 4 percentage points in the median, but by 19 to 28 in copper, TiN and AuAl₂, and in an earlier test by 38 in VN."}, "notes": ["The spectrum is that of independent particles, without local fields or spin–orbit coupling. The free electrons' damping isn't calculated, but taken as 0.1 eV. The transitions between bands are smeared by 0.1 eV, and their lifetimes, which would smooth peaks and dips, are left out.", "A reflectance is a flat surface's at normal incidence, and the colour is that of its mirror reflection in daylight. They and ε are means over polarisations. The film is free-standing and has that mean ε, and the sunlight is AM1.5G. The sphere is far smaller than the wavelength, and a value for a range is a mean over photon energy.", "These are the figures of the magnetic order that is given, and can change much with that order. The plasma energy and colour can be far off if the moments are false. Its magnetic order, with its orbitals, has less symmetry than the structure, and so adds to any difference between polarisations. Domains, or warmth, would average that part out.", "The lowest plasmon is taken as the first energy at which ε₁ rises through zero with an ε₂ under 2, or under 5 if that zero is sharp. The strongest peak of energy loss can lie far higher. Over 8 eV ε₁ often grazes zero, so the plasmon can be many eV wide, and another zero could have counted. Its energy hasn't been tested against measurement.", "The remaining notes are on the crystal's structure and ground state.", "A non-collinear magnetic order, of which none was calculated, may be lower.", "r²SCAN can give a metal moments that are too large, or that the real one lacks, and can choose the wrong order.", "r²SCAN's large moments on Mn made several metals' volumes over 5% too large in our tests."], "caution": "The crystal's structure or ground state is in some doubt; see the notes after the results.", "values": {"unscreened_plasma_energy_of_free_electrons_eV": 1.89, "least_unscreened_plasma_energy_over_polarisations_eV": 1.8, "polarisation_of_plasmon_and_onset": "none, as they are those of the mean ε", "lowest_plasmon_eV": 18.05, "interband_onset_eV": null, "reflectance_percent": {"450 nm": 52, "550 nm": 57, "633 nm": 56, "650 nm": 56}, "permittivity_at_633_nm": {"ε1": 3.2, "ε2": 25}, "interband_ε2": {"0.5 eV": 68, "0.75 eV": 58, "1 eV": 49, "1.25 eV": 38, "1.5 eV": 27, "2 eV": 24, "3 eV": 14, "5 eV": 9.5}, "colour_CIELAB": {"L*": 80, "a*": -3, "b*": 4, "C*": 4}, "sunlight_absorbed_by_an_opaque_piece_percent": 42, "daylight_through_a_10_nm_film_percent": 19, "width_of_hyperbolic_range_eV": 0.0, "absorption_of_a_small_sphere_in_water_um2_per_um3": {"400 to 700 nm": 14, "700 to 1350 nm": 4.4}, "mean_interband_ε2_from_800_to_2500_nm": 46}, "structure": {"cell": {"a": 3.786, "c": 7.393}, "sites": [["Mn", "1a", 0, 0, 0], ["Mn", "1b", 0, 0, 0.5], ["Mn", "4i", 0, 0.5, 0.2584], ["Ge", "1c", 0.5, 0.5, 0], ["Si", "1d", 0.5, 0.5, 0.5]], "relaxed_in": "r²SCAN", "starting_structure": "a guess, made by putting other elements into another crystal's structure, and relaxing or resizing it with learned potentials"}, "ground_state": {"method": "r²SCAN", "program": "dft", "energy_above_hull_meV_per_atom": 37, "magnetic_order": "ferrimagnetic", "kind_of_order_is_decided_in_this_method": false}, "notes_on_the_results": {"notes": ["The free electrons' plasma energy is 1.89 eV (1.9 across c and 1.8 along c). The mean ε₁ first rises through zero at 0.15 eV, but with an ε₂ of 120 that is too damped to count as a plasmon. The lowest zero that is sharp, or has little loss, is the plasmon at 18.05 eV.", "Up to 8 eV, the mean ε₂ of the transitions between bands has a local peak of 8.3 at 6.5 eV. It is already over 1 at 0.3 eV, the lowest energy that is looked at, so no onset is given. A clear window, in which it stays under 1 just above the plasmon, is looked for only where the plasmon lies under 5 eV.", "At 633 nm, by axis, ε is 6.4 + 25i across c and −3.3 + 23i along c. Depending on the polarisation, it reflects 54% across c and 59% along c, a contrast of 5 points.", "The absorption of a small sphere of it in water has no strong, clear peak between 0.5 and 5 eV, but rises to 54 μm² per μm³ by 5 eV. The sphere's plasmon needs ε₁ near −3.5 and a small ε₂.", "From 3.12 eV to 4.25 eV, ε₁ is negative for one polarisation and positive for another, and that is the widest of several such stretches. But to count as hyperbolic it has to be larger in size than ε₂ in both, and no such range is 0.05 eV wide. Within that stretch it comes nearest at 3.59 eV, where ε is −2.0 + 12i across c and 2.0 + 11i along c.", "The remaining notes are on the crystal's structure and ground state.", "Learned potentials relaxed some other structures of this formula and put them higher, and DFT didn't calculate them, so one may still be lower.", "The magnetic order is undecided, since the lowest states are too close to rank with confidence.", "In its magnetic order, a distortion shifts atoms by up to 0.08 Å, which is averaged out in the structure that is given."]}, "run_times": {"this_property": ["r²SCAN single point with independent-particle optics (8 atoms, 968 k-points, 64 empty bands, spin-polarised): 47 min on 4 vCPUs (AMD EPYC)."]}}